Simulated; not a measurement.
{"formula": "Ba3InGa", "space_group": "Cmcm", "property": "relaxed structure and formation energy", "method": {"name": "r²SCAN+rVV10", "program": "dft", "known_error": "On layered crystals in our tests, it missed measured formation enthalpies by 0.08 eV per atom and volumes by 1.9% on average. Its competing phases and elements may have used any of our builds. Put on one zero, their energies agreed within 0.13 meV per atom in nine of ten, but about one magnetic run in fifty ended in another state."}, "notes": ["A learned potential took the relaxation's first steps, and DFT finished it. No distortion of lower symmetry was looked for, except any that an order of spins or orbitals brings, so the crystal may be unstable against one.", "The hull is built from a list of measured and predicted phases of these elements, in the same method. Most of those were relaxed by a learned potential and then loosely by DFT, which in a few left the potential's cell as it was.", "The states at the Fermi level are averaged over about 0.1 eV.", "A label such as Ba1 counts that element's sites, in the structure's order.", "The formation energy is relative to bcc Ba, fcc In and α-Ga.", "Our list of phases has no other structure of this formula, so none was compared."], "caution": "Some of these results are doubtful; see the notes after them.", "values": {"formation_energy_eV_per_atom": -0.388, "energy_above_hull_meV_per_atom": 78, "cohesive_energy_eV_per_atom": 2.86, "band_gap_eV": 0.0, "states_at_fermi_level_per_eV_per_atom": 0.42, "unenhanced_sommerfeld_coefficient_mJ_per_K2_per_mol_of_atoms": 0.99, "density_g_per_cm3": 4.76, "volume_Å3_per_atom": 41.6, "magnetic_order": "antiferromagnetic", "kind_of_order_is_decided_in_this_method": true, "net_moment_μB_per_formula_unit": 0.0, "dimensions_of_bonding": 2, "is_polar": false, "nearest_neighbours_Å": {"Ba–Ga": 3.53, "Ba–In": 3.55}, "neighbours": {"Ba1": "2 Ga at 3.53 Å, 2 In at 3.55 Å and 5 Ba (1 at 4.01 and 4 at 4.19 Å)", "Ba2": "4 In (2 at 3.60 and 2 at 3.61 Å), 4 Ga at 3.62 Å and 6 Ba (1 at 4.01, 1 at 4.02 and 4 at 4.19 Å)", "Ba3": "2 Ga at 3.54 Å, 2 In at 3.55 Å and 5 Ba (1 at 4.02 and 4 at 4.19 Å)", "In": "8 Ba (4 at 3.55, 2 at 3.60 and 2 at 3.61 Å)", "Ga": "8 Ba (2 at 3.53, 2 at 3.54 and 4 at 3.62 Å)"}, "lowest_mixture_of_other_formulas": [{"formula": "Ba8Ga7", "space_group": "P2_13", "share_of_atoms": 0.429, "formation_energy_eV_per_atom": -0.475, "structure_is_from": "the Materials Project"}, {"formula": "Ba28In11", "space_group": "Imm2", "share_of_atoms": 0.393, "formation_energy_eV_per_atom": -0.398, "structure_is_by_analogy": true}, {"formula": "BaIn", "space_group": "Cmcm", "share_of_atoms": 0.178, "formation_energy_eV_per_atom": -0.594, "structure_is_from": "the Materials Project"}], "energy_above_that_mixture_meV_per_atom": 78}, "structure": {"cell": {"a": 5.928, "b": 23.748, "c": 5.909}, "sites": [["Ba", "4c", 0, 0.0811, 0.25], ["Ba", "4c", 0, 0.2501, 0.25], ["Ba", "4c", 0, 0.4192, 0.25], ["In", "4c", 0, 0.6634, 0.25], ["Ga", "4c", 0, 0.8377, 0.25]], "relaxed_in": "r²SCAN+rVV10", "before_relaxation": {"source": "a calculated one from the Alexandria database", "space_group": "Cmcm", "cell": {"a": 6.022, "b": 23.291, "c": 6.019}, "sites": [["Ba", "4c", 0, 0.0791, 0.25], ["Ba", "4c", 0, 0.2502, 0.25], ["Ba", "4c", 0, 0.4215, 0.25], ["In", "4c", 0, 0.6613, 0.25], ["Ga", "4c", 0, 0.8403, 0.25]]}}, "notes_on_the_results": {"notes": ["The strongest bonds, judged by their lengths, form layers, and the shortest contact between those is Ba–Ba at 4.84 Å.", "DFT often gives a metal weak moments that the real one lacks, so this one's may not be real."]}, "run_times": {"relaxation_and_ground_state": ["The learned potential PET-MAD, first guess at the structure, which DFT may not use (10 atoms): 13 s on 4 vCPUs (AMD EPYC).", "r²SCAN+rVV10 single point, 2 runs (10 atoms): 14 s (72 k-points, light settings) and 32 s (20 k-points, spin-polarised) on 4 vCPUs (AMD EPYC).", "r²SCAN+rVV10 single point, 19 runs (spin-polarised, light settings): from 11 s (10 atoms, 72 k-points) to 89 s (20 atoms, 50 k-points) on 16 vCPUs (AMD EPYC), summing to 8.7 min.", "r²SCAN+rVV10 relaxation, 3 runs (spin-polarised): from 26 s (10 atoms, 280 k-points, 2 steps) to 62 s (20 atoms, 140 k-points, 3 steps) on 16 vCPUs (AMD EPYC), summing to 2.0 min.", "r²SCAN+rVV10 single point with band energies (20 atoms, 140 k-points, bands at 66 k-points, spin-polarised): 88 s on 16 vCPUs (AMD EPYC).", "Together these used 3.3 vCPU-hours."]}}